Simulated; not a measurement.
{"material": "Cmcm LaRh(010) on P6/mmm ThNi₂(10-11)", "family": "joints between two conductors", "design": {"substrate": "ThNi2", "film": "LaRh", "fit": 1}, "method": "One abrupt interface between two stoichiometric slabs in vacuum, at 0 K, with the film strained to the substrate. Each crystal was relaxed beforehand in r²SCAN+rVV10 in VASP. The learned potential PET-MAD ranked its faces and endings, and with D3 chose the arrangement, and but for a ferromagnet set the film's thinning and inner displacements and each slab's far face, which DFT holds as they are. r²SCAN+rVV10 in our DFT code (PAW, 480 eV, dipole correction) relaxed up to 6 Å on each side of the interface, and the same atoms of each slab alone, for up to three pairs of endings. The values are those of the pair with the highest work of separation less what its two cuts cost in the potential.", "check_against_measurements": {"summary": "The works were compared with published values for 30 pairs. The 6 pairs of solid elements, whose values rest on estimated surface energies, were 0.27 J/m² off (root mean square), but the 24 of a metal on a carbide, nitride or boride, mostly measured as liquid drops and then raised by 28% (the median by which the solid metals' calculated surface energies exceed their liquids' measured surface tensions), were 1.3 J/m² too high on average, and their differences hardly beat predicting none (1.15 against 1.26 J/m²). The work functions of 41 faces, nearly all of elements, were 0.31 eV off, and 0.11 eV too low on average. Works between other compounds, and the distance, are unchecked. About a fifth of the library was added after this comparison: most of its magnets, ordered alloys and semimetals, every crystal of over 24 atoms, and those with Pr, Nd or a noble gas.", "properties": {"work of separation": {"bar": "missed, with an error in a change of 1.18 J/m², against a bar of 0.45 and 1.44 for predicting no change", "least_change_taken_as_resolved": "1.45 J/m²"}, "contact potential": {"bar": "missed, with an error in a change of 0.41 eV, against a bar of 0.30 and 0.82 for predicting no change", "least_change_taken_as_resolved": "0.45 eV"}}}, "warnings": ["Nothing tests whether the two crystals would react, or whether this interface could be grown. Other faces, endings or oxygen contents can give very different values."], "substrate": {"formula": "ThNi2", "space_group": "P6/mmm", "lattice_lengths_A": [4.066, 4.066, 3.759], "face": "(10-11)", "cells_in_the_ending": 1, "outer_planes_before_relaxing": "Ni, Th at 0.4 Å, Ni at 0.9 Å, Ni at 2.6 Å", "bare_work_function_eV": 3.39}, "film": {"formula": "LaRh", "space_group": "Cmcm", "lattice_lengths_A": [3.966, 11.513, 4.098], "face": "(010)", "cells_in_the_ending": 1, "outer_planes_before_relaxing": "La, Rh at 0.6 Å, Rh at 2.6 Å", "bare_work_function_eV": 2.73}, "fit": "4 cells of LaRh(010) on 3 of ThNi₂(10-11), with [10-1] along [11-2-3], in 62.8 Å² and 77 atoms; the film is strained by +1.7% and −4.9% in the plane and +2.6% along its normal", "values": {"work_of_separation_J_per_m2": 1.98, "shortest_distance_across_A": 2.58, "contact_potential_eV": -0.66}, "standard_errors": {}, "definitions": {"work_of_separation_J_per_m2": "The energy to part the interface into two relaxed slabs, with the film still strained.", "shortest_distance_across_A": "The shortest distance between an atom of the substrate and one of the film.", "contact_potential_eV": "The film's work function less the substrate's, on the bare faces that join."}, "search": ["the learned potential PET-MAD, with D3's dispersion, relaxed 32 placings, and has a work of separation of 2.11 J/m² for this one", "ThNi₂ ends, before relaxing and in one cell of its face, in Ni, Th at 0.4 Å, Ni at 0.9 Å, Ni at 2.6 Å", "LaRh ends, before relaxing and in one cell of its face, in La, Rh at 0.6 Å, Rh at 2.6 Å"], "other_endings": [], "bonding": "shortest distance across 2.58 Å (Rh–Ni, the film's atom first); contacts within 1.17 times their covalent radii and 0.7 Å of both atoms' shortest: Rh–Ni 4.8 per nm² at 2.58–2.80 Å, La–Ni 12.7 per nm² at 2.79–3.38 Å, Rh–Th 4.8 per nm² at 2.83–3.35 Å, La–Th 4.8 per nm² at 3.41–3.73 Å", "structure": {"cell_A": [[-2.033, 5.15, 0.0], [-10.164, -5.15, 0.0], [0.0, 0.0, 34.56]], "symbols": "Ni Th Ni Ni Th Ni Ni Th Ni Ni Th Ni Ni Th Ni Ni Th Ni Ni Th Ni Ni Th Ni Ni Th Ni Ni Th Ni Ni Th Ni Ni Th Ni Ni Th Ni Ni Th Ni Ni Th Ni La Rh Rh La La Rh Rh La La Rh Rh La La Rh Rh La La Rh Rh La La Rh Rh La La Rh Rh La La Rh Rh La", "substrate_atoms": 45, "positions_from_the_learned_potential_A": [[-6.08, 2.45, 6.52], [-4.04, 0.5, 6.55], [-4.05, 3.55, 6.93], [-6.07, 0.19, 8.49], [-4.05, -2.02, 9.15], [-4.04, 0.9, 9.49], [-4.07, 2.51, 11.19], [-6.1, 0.34, 11.62], [-4.07, -1.84, 12.05], [-4.06, -0.17, 13.7], [-4.04, 2.81, 14.14], [-6.15, 0.62, 14.56], [-5.89, 2.35, 16.16], [-8.14, 0.11, 16.72], [-3.95, 3.3, 17.24], [-2.02, 2.45, 6.52], [-10.14, -4.65, 6.55], [-10.15, -1.6, 6.93], [-2.0, 0.19, 8.49], [-2.02, 3.13, 9.15], [-10.13, -4.25, 9.49], [-10.16, -2.64, 11.19], [-2.03, 0.34, 11.62], [-2.03, 3.31, 12.05], [-2.06, 5.0, 13.7], [-10.17, -2.33, 14.2], [-2.05, 0.74, 14.61], [-2.02, 2.27, 16.42], [-4.15, 0.04, 16.53], [-10.09, -2.17, 17.18], [-8.11, -2.7, 6.52], [-8.11, 0.5, 6.55], [-6.08, -1.6, 6.93], [-10.13, 0.19, 8.49], [-8.12, -2.02, 9.15], [-8.1, 0.9, 9.49], [-6.1, -2.64, 11.19], [-10.16, 0.34, 11.62], [-8.13, -1.84, 12.05], [-8.18, -0.2, 13.74], [-6.13, -2.38, 14.14], [-10.2, 0.65, 14.61], [-8.05, -2.83, 16.26], [-0.05, 0.05, 16.57], [-5.96, -1.93, 16.98], [-8.39, 0.57, 28.04], [-7.37, -2.01, 27.46], [-6.61, -0.07, 25.43], [-5.6, -2.65, 24.89], [-6.57, -0.08, 22.18], [-5.59, -2.66, 21.71], [-8.12, 0.35, 19.57], [-7.47, -2.4, 19.26], [-3.31, 3.14, 28.04], [-2.29, 0.57, 27.46], [-1.53, 2.5, 25.43], [-0.51, -0.07, 24.89], [-1.56, 2.51, 22.41], [-0.52, 0.01, 21.82], [-3.34, 3.45, 19.7], [-2.41, 0.86, 19.32], [-9.91, -3.29, 28.04], [-10.93, -0.72, 27.46], [-8.14, -3.94, 25.43], [-9.15, -1.36, 24.89], [-8.1, -4.02, 22.38], [-9.1, -1.48, 21.78], [-9.96, -3.56, 19.5], [-10.8, -0.89, 19.49], [-4.83, -0.72, 28.04], [-5.85, 1.86, 27.46], [-3.05, -1.36, 25.43], [-4.07, 1.22, 24.89], [-3.09, -1.27, 22.31], [-4.15, 1.29, 21.66], [-5.23, -0.39, 19.23], [-5.93, 2.31, 19.16]], "relaxed_positions_A": [[-6.08, 2.45, 6.52], [-4.04, 0.5, 6.55], [-4.05, 3.55, 6.93], [-6.07, 0.19, 8.49], [-4.05, -2.02, 9.15], [-4.04, 0.9, 9.49], [-4.07, 2.51, 11.19], [-6.1, 0.34, 11.62], [-4.07, -1.84, 12.05], [-4.05, -0.15, 13.7], [-4.05, 2.83, 14.18], [-6.17, 0.61, 14.56], [-5.89, 2.36, 16.17], [-8.07, 0.07, 16.77], [-3.99, 3.36, 17.3], [-2.02, 2.45, 6.52], [-10.14, -4.65, 6.55], [-10.15, -1.6, 6.93], [-2.0, 0.19, 8.49], [-2.02, 3.13, 9.15], [-10.13, -4.25, 9.49], [-10.16, -2.64, 11.19], [-2.03, 0.34, 11.62], [-2.03, 3.31, 12.05], [-2.1, 4.98, 13.71], [-10.19, -2.35, 14.25], [-2.03, 0.79, 14.66], [-2.07, 2.26, 16.54], [-4.16, 0.05, 16.52], [-10.06, -2.23, 17.17], [-8.11, -2.7, 6.52], [-8.11, 0.5, 6.55], [-6.08, -1.6, 6.93], [-10.13, 0.19, 8.49], [-8.12, -2.02, 9.15], [-8.1, 0.9, 9.49], [-6.1, -2.64, 11.19], [-10.16, 0.34, 11.62], [-8.13, -1.84, 12.05], [-8.22, -0.21, 13.76], [-6.12, -2.38, 14.17], [-10.24, 0.61, 14.64], [-8.0, -2.93, 16.31], [-0.1, 0.04, 16.63], [-5.95, -1.93, 16.99], [-8.37, 0.54, 28.21], [-7.36, -2.03, 27.63], [-6.6, -0.1, 25.6], [-5.58, -2.68, 25.06], [-6.55, -0.12, 22.28], [-5.57, -2.71, 21.83], [-8.1, 0.33, 19.66], [-7.47, -2.47, 19.34], [-3.29, 3.12, 28.21], [-2.27, 0.54, 27.63], [-1.51, 2.47, 25.6], [-0.5, -0.1, 25.06], [-1.54, 2.47, 22.55], [-0.52, -0.03, 21.92], [-3.32, 3.44, 19.78], [-2.45, 0.85, 19.41], [-9.9, -3.32, 28.21], [-10.91, -0.75, 27.63], [-8.12, -3.96, 25.6], [-9.14, -1.39, 25.06], [-8.1, -4.01, 22.52], [-9.12, -1.46, 21.87], [-9.98, -3.6, 19.61], [-10.77, -0.91, 19.53], [-4.81, -0.75, 28.21], [-5.83, 1.83, 27.63], [-3.04, -1.39, 25.6], [-4.05, 1.19, 25.06], [-3.06, -1.32, 22.47], [-4.13, 1.27, 21.77], [-5.28, -0.32, 19.1], [-5.92, 2.36, 19.23]], "largest_force_eV_per_A": 0.042}, "run_times": ["structure search with the learned potential PET-MAD and D3 (77 atoms): 110 s on 16 vCPUs (AMD EPYC).", "r²SCAN+rVV10 relaxation of a slab in our DFT code, 2 runs (32 to 77 atoms): 196 to 678 s each on 16 vCPUs (AMD EPYC).", "r²SCAN+rVV10 single point of a slab in our DFT code, 2 runs (32 to 77 atoms): 77 to 1,475 s each on 16 vCPUs (AMD EPYC, Intel Xeon).", "r²SCAN+rVV10 relaxation of a slab in our DFT code (45 atoms): 81 s on 16 vCPUs (AMD EPYC).", "r²SCAN+rVV10 single point of a slab in our DFT code (45 atoms): 57 s on 16 vCPUs (AMD EPYC)."]}